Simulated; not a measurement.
{"formula": "Ba3In2P4", "space_group": "C2/c", "property": "lattice thermal conductivity", "of": {"temperature_K": 300}, "method": {"name": "the phonons' Boltzmann equation with three-phonon, four-phonon and isotope scattering, and wave-like tunnelling between branches, on forces from r²SCAN+rVV10", "program": "The DFT code, phono3py 4.13 and FourPhonon 1.3, with our own scripts for the force constants", "known_error": "In our test of r²SCAN near 300 K on 44 crystals that are bonded in three dimensions, it lay typically 13% above single crystals' measured values and 50% above polycrystals', and one in ten was off by a factor of 2."}, "notes": ["The crystal is taken as perfectly ordered, and any mixing of its elements on one kind of site, as in a solid solution, would usually lower the conductivity, and greatly if their masses differ widely.", "The conductivity is a mean over directions, for the perfect lattice as it is at 0 K, whether or not that survives to this temperature.", "The force constants were fitted to the forces in 78 randomly displaced supercells, with Born charges found by perturbation theory with r²SCAN.", "The strongest bonds set the cubic forces' share, which says little of a loosely held atom.", "The carriers' medians are weighted by the heat that each mode carries, and that of the free path needn't be the product of the other two. These medians follow whichever modes still carry the heat, so more scattering can raise them.", "Branches are counted from the lowest at each wavevector.", "The phonons' mesh has 450 wavevectors, and a listed mode's share of the heat is that of all its equivalent wavevectors together. The modes nearest Γ also stand for the longer waves that the mesh misses, so their shares, and those of the lowest frequencies, depend on the mesh.", "Tunnelling between branches is in the conductivity, and is left out of the shares of the heat and of the medians.", "The grains' walls are taken to scatter every phonon. The values by axis within one grain have the bulk crystal's tunnelling.", "An element's sites are numbered in the order in which the structure lists them.", "Wavevectors q are in the reciprocal axes of the conventional cell.", "The remaining notes are on the crystal's structure and ground state.", "The gap in r²SCAN+rVV10 is typically 20 to 30% too narrow, by our tests."], "caution": "The crystal's structure or ground state is in some doubt; see the notes after the results.", "values": {"conductivity_W_per_m_K": 1.6, "conductivity_by_axis_W_per_m_K": {"a": 1.7, "b": 1.6, "c": 1.4}, "isotopically_pure_conductivity_W_per_m_K": 1.6, "conductivity_in_100_nm_grains_W_per_m_K": 1.0, "conductivity_by_axis_within_one_100_nm_grain_W_per_m_K": {"a": 1.1, "b": 1.1, "c": 0.97}, "frequency_below_which_heat_is_carried_in_100_nm_grains_cm-1": {"50%": 38, "90%": 107}, "percent_of_heat_by_the_lowest_three_branches_in_100_nm_grains": 56, "lattice_thermal_diffusivity_mm2_per_s": 1.2, "isochoric_heat_capacity_MJ_per_m3_K": 1.31, "heat_carriers": {"median_free_path_nm": 42, "median_speed_km_per_s": 2.1, "median_lifetime_ps": 19, "percent_of_heat_capacity_that_carries_half_the_heat": 0.49}, "frequency_below_which_heat_is_carried_cm-1": {"50%": 30, "90%": 89}, "percent_of_heat_by_frequency_cm-1": {"0 to 20": 30, "20 to 40": 38, "40 to 60": 10, "60 to 80": 10, "80 to 100": 4, "100 to 120": 3, "over 120": 5}, "percent_of_heat_by_branch": {"1": 21, "2": 30, "3": 19, "4": 2, "5": 3, "6": 1, "7 to 54": 24}, "modes_that_carry_the_most_heat": [{"branch": 1, "at": "q = (1/5, 0, 0)", "equivalent_wavevectors": 2, "frequency_cm-1": 10, "speed_km_per_s": 2.4, "lifetime_ps": 160, "percent_of_heat": 3.3}, {"branch": 2, "at": "q = (0, 1/5, 0)", "equivalent_wavevectors": 2, "frequency_cm-1": 14, "speed_km_per_s": 2.3, "lifetime_ps": 120, "percent_of_heat": 3.3}, {"branch": 3, "at": "q = (1/5, 0, 0)", "equivalent_wavevectors": 2, "frequency_cm-1": 20, "speed_km_per_s": 4.1, "lifetime_ps": 46, "percent_of_heat": 2.8}, {"branch": 3, "at": "q = (1/5, 1/5, 0)", "equivalent_wavevectors": 4, "frequency_cm-1": 32, "speed_km_per_s": 4.0, "lifetime_ps": 20, "percent_of_heat": 2.6}, {"branch": 1, "at": "q = (0, 0, 1/9)", "equivalent_wavevectors": 2, "frequency_cm-1": 11, "speed_km_per_s": 2.5, "lifetime_ps": 99, "percent_of_heat": 2.6}, {"branch": 2, "at": "q = (0, 0, 1/9)", "equivalent_wavevectors": 2, "frequency_cm-1": 11, "speed_km_per_s": 2.1, "lifetime_ps": 130, "percent_of_heat": 2.4}, {"branch": 3, "at": "q = (0, 1/5, 0)", "equivalent_wavevectors": 2, "frequency_cm-1": 28, "speed_km_per_s": 4.4, "lifetime_ps": 24, "percent_of_heat": 2.4}, {"branch": 2, "at": "q = (1/5, 0, 0)", "equivalent_wavevectors": 2, "frequency_cm-1": 10, "speed_km_per_s": 2.2, "lifetime_ps": 120, "percent_of_heat": 2.2}], "heat_capacity_weighted_anharmonic_linewidth_percent_of_frequency": 1.9, "cubic_forces_at_classical_thermal_displacements_percent_of_harmonic": 20, "four_phonon_percent_of_heat_carrying_phonons_scattering": 12, "tunnelling_percent_of_conductivity": 8}, "structure": {"cell": {"a": 14.012, "b": 10.871, "c": 7.07, "beta": 90.14}, "sites": [["Ba", "4e", 0, 0.0989, 0.25], ["Ba", "8f", 0.1225, 0.3705, 0.5438], ["In", "8f", 0.2037, 0.1224, 0.9158], ["P", "8f", 0.1162, 0.3253, 0.027], ["P", "8f", 0.1581, 0.0854, 0.568]], "relaxed_in": "r²SCAN+rVV10", "starting_structure": "a calculated one from the Materials Project"}, "ground_state": {"method": "r²SCAN+rVV10", "program": "dft", "energy_above_hull_meV_per_atom": 0, "magnetic_order": "none"}, "notes_on_the_results": {"notes": ["The conductivity would be 15% higher without four-phonon scattering, and unchanged in the relaxation-time approximation.", "Our own correction for the longest sound waves, which phono3py's mesh samples poorly, gives 15% of the conductivity.", "Tunnelling isn't calculated again for the mean values without four-phonon scattering, with one isotope of each element and in grains, but is held at 0.13 W/(m K).", "By the fitted force constants, the lowest optical mode at Γ is 44 cm⁻¹, moving the atoms mostly along c, with 98% of its kinetic energy on Ba (91% on Ba2); and the lowest mode of the waves that double the cell, at q = (1/2, 1/2, 0), is 36 cm⁻¹, moving the atoms mostly along c, with 48% of its kinetic energy on Ba (27% on Ba1 and 21% on Ba2), 37% on In and 16% on P. Under 40 cm⁻¹ the fit can be off by tens of cm⁻¹, and can hide a weak instability.", "A separate calculation of its harmonic spectrum, by frozen waves, found no imaginary mode at its own wavevectors.", "The remaining notes are on the crystal's structure and ground state.", "Learned potentials relaxed some other structures of this formula and put them higher, and DFT didn't calculate them, so one may still be lower."]}, "run_times": {"this_property": ["Drawing of randomly displaced supercells: 2 s on 4 vCPUs (AMD EPYC).", "r²SCAN+rVV10 single point, 82 runs: from 9 s (54 atoms, 4 k-points) to 65 s (90 atoms, 12 k-points) on 16 vCPUs (AMD EPYC), summing to 28 min.", "r²SCAN DFPT permittivity and Born charges with their ground state (18 atoms, 48 k-points, further k-points of its own for the field's response): 3.0 min on 16 vCPUs (AMD EPYC).", "phono3py and FourPhonon, phonon Boltzmann transport with three-phonon scattering and randomly sampled four-phonon processes, after a fit of force constants to given forces (18 atoms, 450 three-phonon q-points): 6.5 min on 16 vCPUs (Intel Xeon).", "Together these used 10 vCPU-hours."]}}